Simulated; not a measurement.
{"formula": "CdTe", "space_group": "F-43m", "property": "Seebeck coefficient against doping and temperature", "of": {"carriers": "electrons"}, "method": {"name": "Boltzmann equation at a constant relaxation time, on r²SCAN's bands with spin–orbit coupling and without rVV10", "program": "The DFT code and BoltzTraP2 26.3.1", "known_error": "In our tests on 18 doped crystals with gaps under 1 eV in r²SCAN, it missed 76 measured coefficients by 24 μV/K in the median, and nine in ten by under 100."}, "notes": ["BoltzTraP2 interpolated the bands from 71 k-points that symmetry leaves distinct, and misses further points near the edges by about 1 meV.", "Each mass is that of one parabolic band with as many electrons and the same conductivity or Seebeck coefficient.", "While one sign of carrier conducts, the coefficient depends on how the relaxation time changes with energy, and not on its length. The second set of values has scattering in proportion to the density of states, which in doped crystals missed measurements by more, nearly always falling short, and sometimes had the wrong sign.", "The highest power factor is sought among the dopings of 10¹⁷ to 10²¹ per cm³ that give the coefficient the carriers' own sign, and leave the Fermi level within 0.5 eV of the gap.", "Doping only moves the Fermi level in the static crystal's bands, which is crude at 10²¹ per cm³. Phonon drag and polarons are left out, and whether the crystal can be so doped or so heated isn't calculated.", "The remaining notes are on the crystal's structure and ground state.", "Without spin–orbit coupling, a narrow gap in r²SCAN+rVV10 of a compound of Sb, Te, Hg or Tl can be too wide as well as too narrow.", "With spin–orbit coupling a gap in r²SCAN+rVV10 is usually too narrow, so it needn't be nearer the real one than the gap without."], "caution": "Some of these results are doubtful; see the notes after them.", "structure": {"cell": {"a": 6.52}, "sites": [["Cd", "4a", 0, 0, 0], ["Te", "4c", 0.25, 0.25, 0.25]], "relaxed_in": "r²SCAN+rVV10", "starting_structure": "a measured one from the Crystallography Open Database"}, "values": {"net_doping_per_cm3": [1e+18, 1e+19, 1e+20, 1e+21], "seebeck_coefficient_microvolt_per_K": {"300 K": [-193, -63, null, null], "600 K": [-283, -118, null, null], "900 K": [-341, -164, null, null]}, "seebeck_coefficient_with_scattering_by_density_of_states_microvolt_per_K": {"300 K": [-143, -29, null, null], "600 K": [-222, -65, null, null], "900 K": [-274, -99, null, null]}, "conductivity_over_relaxation_time_1e18_per_ohm_m_s": {"300 K": [0.28, 2.4, null, null], "600 K": [0.25, 2.2, null, null], "900 K": [0.23, 2.1, null, null]}, "undoped_seebeck_coefficient_microvolt_per_K": {"600 K": -553, "900 K": -362}, "undoped_seebeck_coefficient_with_scattering_by_density_of_states_microvolt_per_K": {"600 K": -792, "900 K": -525}, "undoped_conductivity_over_relaxation_time_1e18_per_ohm_m_s": {"600 K": 0.00033, "900 K": 0.013}, "undoped_carriers_of_each_sign_per_cm3": {"600 K": 1100000000000000.0, "900 K": 4.6e+16}, "fermi_level_above_the_conduction_band_bottom_eV": {"300 K": [0.02, 0.16, null, null], "600 K": [-0.03, 0.14, null, null], "900 K": [-0.11, 0.11, null, null]}, "conductivity_mass_in_electron_masses": {"300 K": [0.1, 0.12, null, null], "600 K": [0.11, 0.13, null, null], "900 K": [0.12, 0.14, null, null]}, "seebeck_mass_in_electron_masses": {"300 K": [0.09, 0.099, null, null], "600 K": [0.096, 0.1, null, null], "900 K": [0.1, 0.11, null, null]}, "highest_power_factor_over_relaxation_time_1e10_W_per_m_K2_s": {"300 K": 1.1, "600 K": 3.1, "900 K": 5.7}, "doping_at_that_power_factor_per_cm3": {"300 K": 2e+18, "600 K": 8e+18, "900 K": 2e+19}, "seebeck_coefficient_at_that_power_factor_microvolt_per_K": {"300 K": -135, "600 K": -134, "900 K": -133}, "gap_of_these_bands_eV": 0.96}, "ground_state": {"method": "r²SCAN+rVV10", "program": "dft", "energy_above_hull_meV_per_atom": 0, "magnetic_order": "none"}, "notes_on_the_results": {"notes": ["The bands have a gap of 0.96 eV, against a gap of 1.22 eV without spin–orbit coupling.", "Within 0.3 eV of their bottom, the conduction bands have minima at Γ (one valley).", "The undoped values hang on the gap, and the coefficient above all on the assumption that electrons and holes have the same relaxation time. At 600 and 900 K they hold only for a perfect crystal, since a real one's defects can outnumber so few carriers. At 600 K the coefficient can be tens of μV/K off, since the sums count no state over 18 kT from the Fermi level. At 300 K the gap is too wide for the sums to give them.", "A null Seebeck coefficient at one doping is where the Fermi level would lie over 0.5 eV beyond the gap, which wasn't calculated."]}, "run_times": {"this_property": ["r²SCAN single point, 2 runs (2 atoms): 2 s (5×5×5 k-mesh) and 6 s (8×8×8 k-mesh) on 4 vCPUs (Intel Xeon).", "r²SCAN single point with band energies, 2 runs (2 atoms, 5×5×5 k-mesh): 2 s (bands at 2 k-points) and 3 s (bands at 47 k-points) on 4 vCPUs (Intel Xeon).", "r²SCAN+SOC single point with band energies, 4 runs (2 atoms, 5×5×5 k-mesh): from 7 s (bands at 16 k-points) to 10 s (bands at 44 k-points) on 4 vCPUs (AMD EPYC), summing to 32 s.", "BoltzTraP2, band interpolation and Boltzmann transport (2 atoms, 8 bands, 71 irreducible k-points): 11 s on 4 vCPUs (AMD EPYC).", "BoltzTraP2, band interpolation and search for valleys (2 atoms, 8 bands, 71 irreducible k-points): 12 s on 4 vCPUs (AMD EPYC).", "Together these used 4.5 vCPU-minutes."]}}